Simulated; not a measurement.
{"step": "MoCpN(CO)* → MoN(CO)* + (Cp)*", "abbreviations": {"Cp": "cyclopentadienyl, C5H5"}, "face": "Mo(110)", "about": "Part of a network of reactions for the thermal atomic layer deposition of Mo on itself. The slab was cut from the crystal at rev-vdW-DF2's lattice (a = 3.149 Å), and is 6.7 Å thick, with its lowest 50% of atoms held. In rev-vdW-DF2's tests of this slab with Cl, CO and an adatom, a finer k-mesh than the energies' moved an energy of adsorption by up to 0.03 eV (1.5%), a wider cell (where the site was the same) by 0.02 eV (0.8%), and more held layers by 0.02 eV (0.9%), where the percentages are of those energies' mean size. ", "method": "Plane-wave PAW DFT in our DFT code. rev-vdW-DF2 made the structures and vibrations, from starts that learned potentials proposed, and r²SCAN+rVV10, optB88-vdW and RPBE are single points on those structures. optB88-vdW is close kin to rev-vdW-DF2, so their agreement shows little, and RPBE has no dispersion, so it binds large fragments too weakly. A star marks what is adsorbed. Each fragment is alone in its cell on a clean face, where a film that grows is crowded and rough. Energies are electronic, with no zero-point energy unless they say so. The slab is Mo64, with its lowest 32 atoms held, in a cell of 1.12 nm² by 25 Å, with a dipole correction. Its k-mesh is 2×2 shifted for structures and 3×3 for energies, which are extrapolated from a Gaussian smearing of 0.2 eV. Each energy had a search for lower electronic states. rev-vdW-DF2's also tested for a magnet, and the other methods have spin only where it found one. Wavenumbers are with the slab held still, so by the reduced mass the stretch of a bond to one of its atoms is too low, by up to about half where that atom is much the lighter. Reactants and products are each at their lowest found, and apart, from runs that aren't among those timed here. Atoms count as bonded within 1.22 times the sum of their covalent radii plus 0.1 Å, and hollows of different stacking aren't told apart.", "search": "The learned potential PET-MAD began 32 scans, and refined the lowest. Another learned potential climbed from 32 copies of the lowest tops. DFT tried 1 of the lowest paths, and a lower one may exist. Moves between sites and conformers are taken to be faster than the step. One calculator jumped between all these structures, which is the likely cause of any warning on its trajectory's energy.", "known_errors": ["Against 15 barriers of small molecules on Ru, Rh, Ir and NiAl, derived from measurements (three are those of functionals that match molecular beams, one of them RPBE), the mean absolute error was 0.41 eV (46% of the mean size) in rev-vdW-DF2, 0.50 (55%) in r²SCAN+rVV10, 0.35 (39%) in optB88-vdW and 0.16 (18%) in RPBE. On average rev-vdW-DF2 put the 7 from the gas 0.56 eV (77%) too low, the 5 splittings on the surface 0.29 eV (31%) too low and the 3 recombinations 0.28 eV (22%) too high. In rev-vdW-DF2, 29 differences between them of over 0.2 eV (0.87 on average) were 58% off, and 86% had the right sign. So rev-vdW-DF2 missed our pass mark (0.2 eV and 25%, with differences under 50% off and 85% right in sign). RPBE met it. Trends between faces are barely tested. No measured case had a halogen, a precursor or a large ligand, or was on Mo or a silicide.", "In all 26 whole reactions that were checked against tabulated enthalpies (of metal halides, carbonyls and RuO₄), all four methods put the way from the gaseous precursor to the film too far uphill, by a mean 1.6 to 1.9 eV a molecule (47% to 57% of the mean size). Their spread doesn't show this error, and how it's shared among the steps is unknown.", "A random 162 steps were searched again on PET-MAD alone, about three times as hard and from another seed. In rev-vdW-DF2 its top was over 0.1 eV lower (about 14% of a typical barrier) in 24, and that much higher in 11. Only 10 of the lower ones were converged saddles that lead to the products, and those were at most 0.5 eV lower.", "As a test of the program alone, VASP made r²SCAN+rVV10 single points on the same structures for 1099 steps of smaller fragments without spin. Its barriers differed from our DFT code's by a mean 0.004 eV (0.6% of their mean size), and by at most 0.03."], "outcome": "On the lowest proposed path DFT couldn't converge this step's saddle, so the barrier is only an estimate, which may be too high or too low. The top is no stationary point: DFT relaxed it with its reacting coordinates held where PET-MAD's path was highest, and with springs on any other bond within the adsorbate that was about to part. An earlier saddle, 0.35 eV lower in rev-vdW-DF2, changes how the reactants are bound, and this top is from a further search that began beyond it. ", "reaction_energy_eV": {"rev-vdW-DF2": 0.4, "r²SCAN+rVV10": 0.41, "optB88-vdW": 0.46, "RPBE": 0.67, "range": "0.27 eV, 56% of their mean size (0.06 eV without RPBE)", "signs": "agree"}, "in_rev-vdW-DF2": {"apart": {"MoCpN(CO)*": "Mo to 4 Mo; C to 3 Mo; O to 2 Mo; N to 3 Mo", "MoN(CO)*": "Mo to 4 Mo; C to 1 Mo; N to 3 Mo", "(Cp)*": "C to 2 Mo (×4); C to 1 Mo"}, "at_the_top": {"bonds_to_the_slab_Å": {"Mo1–Mo(s)": [2.53, 2.55, 2.73], "C2–Mo(s)": [2.4, 2.61], "C4–Mo(s)": [2.3, 2.63], "C6–Mo(s)": [2.35, 2.45], "C8–Mo(s)": [2.45, 2.46], "C10–Mo(s)": [2.27], "C12–Mo(s)": [2.15, 2.24, 2.25], "O13–Mo(s)": [2.17, 2.35], "N14–Mo(s)": [1.98, 2.12, 2.55]}, "own_bonds_Å": {"C2–C4": 1.48, "Mo1–C6": 2.64, "C4–C6": 1.53, "C6–C8": 1.5, "C2–C10": 1.44, "C8–C10": 1.44, "Mo1–C12": 2.11, "C12–O13": 1.36, "Mo1–N14": 2.02}, "bader_charge_e": -2.9, "bader_charges_e": {"Mo1": 0.75, "C2": -0.23, "C4": -0.26, "C6": -0.33, "C8": -0.23, "C10": -0.17, "C12": -0.25, "O13": -1.07, "N14": -1.27}, "work_function_eV": {"clean": 4.84, "with_it": 4.03}, "d_band_centre_of_the_bonded_atoms_when_clean_eV": -0.21, "largest_move_of_a_slab_atom_Å": 0.27, "wavenumbers_cm-1": "161i 112 119 142 152 192 202 247 249 271 308 328 333 421 438 478 530 536 539 669 702 707 759 798 852 865 883 950 1001 1027 1033 1036 1106 1202 1254 1306 1322 2565 3021 3036 3074 3116", "structure_Å": "Mo1 0.00 0.00 1.97; C2 -2.01 4.60 2.19; H3 -2.73 5.34 2.57; C4 -2.32 3.16 2.12; H5 -3.12 2.76 2.75; C6 -0.96 2.45 2.15; H7 -0.91 1.71 3.00; C8 0.07 3.54 2.21; H9 1.05 3.37 2.65; C10 -0.60 4.81 2.36; H11 -0.15 5.69 2.81; C12 1.86 0.85 1.43; O13 3.16 0.85 1.82; N14 0.47 -1.87 1.37; Mo(s) 1.35 -0.60 -0.08; Mo(s) 0.39 2.09 0.26; Mo(s) -1.51 -0.47 -0.03; Mo(s) -0.45 4.69 0.10; Mo(s) -3.21 4.60 0.11; Mo(s) -2.26 2.05 0.11; Mo(s) 3.11 2.09 0.04; Mo(s) 4.11 -0.48 0.13; Mo(s) 2.30 -3.06 0.04; Mo(s) -0.50 -3.04 0.11"}}, "run_times": ["a search for a fragment's poses with the learned potential PET-MAD (78 atoms): 654 s on 16 vCPUs (AMD EPYC).", "a search for a step's saddles with the learned potential PET-MAD, 2 runs (78 atoms): 1,496 to 2,733 s each on 16 vCPUs (AMD EPYC).", "rev-vdW-DF2 search for a saddle and its ends in our DFT code, with the learned potential PET-MAD choosing the steps, 2 runs (78 atoms): 1,518 to 5,324 s each on 16 vCPUs (AMD EPYC).", "rev-vdW-DF2 relaxation of a slab in our DFT code (64 atoms): 29 s on 16 vCPUs (AMD EPYC).", "rev-vdW-DF2 single point on a slab in our DFT code, with a search for lower electronic states, 3 runs (64 to 78 atoms): 20 to 614 s each on 16 vCPUs (AMD EPYC).", "r²SCAN+rVV10 single point on a slab in our DFT code, with a search for lower electronic states, 2 runs (64 to 78 atoms): 166 to 229 s each on 16 vCPUs (AMD EPYC, Intel Xeon).", "optB88-vdW single point on a slab in our DFT code, with a search for lower electronic states, 2 runs (64 to 78 atoms): 41 to 142 s each on 16 vCPUs (AMD EPYC, Intel Xeon).", "RPBE single point on a slab in our DFT code, with a search for lower electronic states, 2 runs (64 to 78 atoms): 45 to 90 s each on 16 vCPUs (AMD EPYC).", "searches for saddles and their ends with a learned potential, and not DFT (78 atoms): 35 s on one shared H100.", "rev-vdW-DF2 force constants of an adsorbate by finite differences in our DFT code, 3 runs (78 atoms): 553 to 723 s each on 16 vCPUs (AMD EPYC)."]}